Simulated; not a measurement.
{"material": "amorphous Si₆₁Al₁₅Zr₁₃B₁₁ oxynitride with 45% N", "nominal_atomic_percent": {"Al": 5.94, "B": 4.35, "N": 27.19, "O": 33.23, "Si": 24.14, "Zr": 5.15}, "how_its_cells_were_made": "The learned potential PET-MAD-S 1.6 cooled 6 melts of about 98 atoms (starting temperature 3500 to 4400 K) at 97 to 120 K/ps, with its pressure corrected to DFT's, to 45% of their starting temperature, and then to 300 K in a few ps. VASP, in r²SCAN+rVV10 without spin, then relaxed each glass's atoms and volume at 0 K. Springs kept the hot anions from pairing. So fast a quench leaves more disorder than a real glass has, and the composition may really crystallise or unmix.", "caution": "Some of these results are doubtful; see the notes after them.", "cells": 6, "density": {"method": "The volume that VASP's r²SCAN+rVV10 gave after the learned potential's quench.", "known_error": "It was 4% from the measured density (root mean square) in 45 oxide glasses and dense films.", "g_per_cm3": 3.15}, "thermal_conductivity": {"method": "Calculated by the harmonic theory of Allen and Feldman, in r²SCAN+rVV10 without spin, by our plane-wave PAW DFT code. That relaxed each cell's atoms again at its volume, to 0.003 eV/Å, and found its force constants by perturbation theory, at 500 eV and Γ. They were interpolated to 4×4×4 wavevectors, with the long-ranged forces of the Born charges. A mode's diffusivity sums its couplings to the others by the heat flux, and we gave that sum's delta function a Gaussian's standard deviation of 1.6 to 1.7 meV, which is four spacings of the lower half of the modes. The modes have Bose–Einstein statistics, and the structure is frozen at every temperature. Anharmonicity, the long free paths of sound waves, any electrons' heat and a film's interfaces are left out.", "known_error": "It usually reads low, and it failed its check on films. For about 55 bulk oxide glasses at room temperature, it gave a median 0.8 of the measured value, and 0.65 to 1.1 for eight in ten. About a quarter of those were measured as diffusivities, which we multiplied by our own heat capacities. For 19 oxide and nitride films the median was 0.8 too, but that range was 0.5 to 1.6, and it predicted the changes between one laboratory's films no better than assuming none. In–Zn and In–Ga–Zn oxides read 0.45 to 0.75, and no oxide of Hf or Zr could be checked. Other temperatures are nearly unchecked, and the cold values can be much lower still, as Si₃N₄'s was at 100 K.", "numerical_tests": "In tests on three to fourteen oxide cells each, other k-points, a higher cutoff or HSE06 moved the value at 300 K by under 2%. Twice the atoms moved Al₂O₃'s by 2%, and SiO₂'s by −1 ± 8%. VASP's force constants, with our own sum, agreed within 3% in two cells.", "at_300_k_w_per_m_k": 0.984, "its_standard_error_over_the_cells": 0.02, "by_cell_at_300_k_w_per_m_k": {"1": 1.02, "2": 0.908, "3": 0.98, "4": 1.07, "5": 0.943, "6": 0.985}, "thermal_diffusivity_at_300_k_mm2_per_s": 0.478, "by_temperature_w_per_m_k": {"100 K": 0.417, "150 K": 0.626, "200 K": 0.781, "250 K": 0.896, "300 K": 0.984, "400 K": 1.1, "500 K": 1.17, "600 K": 1.22}}, "minimum_thermal_conductivity": {"method": "Cahill and Pohl's formula, for comparison, with the speeds of sound from Voigt's averages of VASP's r²SCAN+rVV10 elastic constants. For those a learned potential proposed how the ions follow a strain.", "known_error": "For about 75 oxides and nitrides, the value at 300 K was a median 1.0 times the measured one, and 0.7 to 1.6 for eight in ten. Such cells' Young's moduli average about a fifth under the measured ones, so the speeds are probably a tenth low.", "longitudinal_and_transverse_speeds_km_per_s": [7.43, 4.16], "at_300_k_w_per_m_k": 1.3, "at_high_temperature_w_per_m_k": 1.7}, "thermodynamics": {"method": "Our harmonic sums over the same r²SCAN+rVV10 modes of our DFT code, at constant volume.", "known_error": "They weren't checked against measurements. They leave out anharmonicity, expansion, the glass transition and the configurational entropy.", "heat_capacity_j_per_g_k": {"100 K": 0.2, "150 K": 0.339, "200 K": 0.462, "250 K": 0.566, "300 K": 0.653, "400 K": 0.783, "500 K": 0.868, "600 K": 0.926}, "vibrational_entropy_at_300_k_j_per_k_and_mole_of_atoms": 12.7, "zero_point_energy_mev_per_atom": 103.0}, "vibrations": {"method": "Our sums over the same harmonic r²SCAN+rVV10 modes and Allen–Feldman diffusivities of our DFT code, with the cells pooled. A participation ratio is 1 where all atoms share a mode's energy equally.", "known_error": "They weren't checked against measurements. In four cells of various glasses, VASP's wavenumbers agreed within about 5 cm⁻¹ (root mean square). So small a cell describes the lowest band poorly, and overstates a localised mode's participation ratio.", "columns": ["per cent of the modes", "their mean diffusivity in mm²/s", "per cent of the conductivity at 300 K", "their mean participation ratio at Γ", "per cent of the infrared intensity at Γ, by the Born charges of every cell"], "by_wavenumber_per_cm": {"0 to 100": [3.1, 1.045, 11.3, 0.19, 0.3], "100 to 200": [10.8, 0.664, 24.1, 0.37, 1.2], "200 to 300": [12.8, 0.556, 22.2, 0.43, 2.5], "300 to 400": [12.7, 0.476, 17.0, 0.45, 4.7], "400 to 500": [11.1, 0.393, 10.7, 0.43, 7.4], "500 to 600": [9.0, 0.322, 5.9, 0.38, 8.1], "600 to 700": [8.0, 0.254, 3.4, 0.31, 7.9], "700 to 800": [7.6, 0.203, 2.0, 0.26, 11.1], "800 to 900": [6.7, 0.183, 1.3, 0.2, 14.7], "900 to 1000": [6.4, 0.181, 0.9, 0.16, 15.9], "1000 to 1100": [6.3, 0.232, 0.9, 0.17, 13.0], "1100 to 1200": [3.0, 0.201, 0.3, 0.1, 5.4], "1200 to 1300": [1.4, 0.098, 0.0, 0.04, 3.3], "1300 to 1400": [0.7, 0.054, 0.0, 0.03, 1.7], "1400 to 1500": [0.3, 0.069, 0.0, 0.03, 1.4], "1600 to 1700": [0.1, 0.054, 0.0, 0.02, 0.3], "1700 to 1800": [0.1, 0.046, 0.0, 0.02, 0.3], "1800 to 1900": [0.1, 0.016, 0.0, 0.02, 0.6], "1900 to 2000": [0.1, 0.027, 0.0, 0.02, 0.3]}}, "dielectric_response": {"method": "Perturbation theory in r²SCAN+rVV10 by our DFT code, on a shifted 2×2×2 mesh, with the ions' part from the harmonic modes at Γ. One soft mode can dominate that part in a cell, so these are medians over every cell.", "known_error": "These weren't themselves checked against measurements. In 356 oxide cells both constants were a median 2% above those of a method in VASP, whose static constant erred by about 25% against measured oxides. That one was 1.6 to 1.8 times too high for five of nine films with much La or Zr, and only 0.4 to 0.6 of the four highest measured constants, those of Nb₂O₅, SrTa₂O₆, LaLuO₃ and a bismuth borate.", "electronic_dielectric_constant": 3.48, "static_dielectric_constant": 8.77, "mean_born_charges_e": {"Al": 2.85, "B": 2.12, "N": -2.31, "O": -1.99, "Si": 3.32, "Zr": 4.47}}, "notes_on_the_results": {"caution": ["In these cells, as last relaxed in r²SCAN+rVV10 by our DFT code, boron has only two neighbours within 2 Å at 4 of 26 sites. The learned potential's fast quench often leaves such atoms, which a real glass needn't have. In r²SCAN+rVV10, cells with them typically have a harmonic mode at 1,800 to 2,100 cm⁻¹, which cells without them lack."]}, "run_times": ["r²SCAN+rVV10 relaxation, perturbation theory with a field and Allen–Feldman sums in our DFT code, 6 runs (96 to 101 atoms): 317 to 418 s each on 16 vCPUs (AMD EPYC)."]}